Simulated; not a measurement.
{"formula": "UFeGa5", "space_group": "P4/mmm", "property": "plasma frequency and Fermi velocity", "method": {"name": "r²SCAN", "program": "The DFT code and BoltzTraP2 26.3.1", "known_error": "In our tests on 28 metals, its plasma frequencies missed the measured ones by 13% in the median and were mostly too high, most of all in the magnets Fe and FeSn, at 1.7 and 2.6 times the measured."}, "notes": ["BoltzTraP2 interpolated the bands from 1360 irreducible k-points. The sums over the Fermi surface are at 300 K, without spin–orbit coupling. The plasma frequency is Drude's, unscreened. All electrons are taken to have one mean free path λ, which isn't calculated. Correlations that make electrons heavier are left out.", "In reality an actinide's 5f bands are much changed by spin–orbit coupling and by correlation, which are left out, so these figures are only a rough guide wherever those bands reach the Fermi level.", "These are the figures of the magnetic order that is given, and can change much with that order.", "The remaining notes are on the crystal's structure and ground state.", "A partly filled 5f shell has several states in r²SCAN, and a calculation can end in one that is up to 0.1 eV per atom above the lowest, with another gap and another ranking of the magnetic orders. In our tests, r²SCAN's volumes for metals with moments on uranium ran from 4% too small to 7% too large.", "DFT can miss strong correlation in the 5f bands of uranium, so the real states at the Fermi level may be quite different.", "r²SCAN can give a metal moments that are too large, or that the real one lacks, and can choose the wrong order."], "caution": "The crystal's structure or ground state is in some doubt; see the notes after the results.", "structure": {"cell": {"a": 4.249, "c": 6.833}, "sites": [["U", "1a", 0, 0, 0], ["Fe", "1b", 0, 0, 0.5], ["Ga", "1c", 0.5, 0.5, 0], ["Ga", "4i", 0, 0.5, 0.3086]], "relaxed_in": "r²SCAN", "starting_structure": "a calculated one from the Materials Project"}, "values": {"plasma_frequency_eV": 2.85, "rms_fermi_velocity_1e5_m_per_s": 3.56, "resistivity_times_mean_free_path_1e-16_ohm_m2": 23.4, "lowest_plasma_frequency_eV": 2.64, "highest_plasma_frequency_eV": 3.24, "resistivity_times_mean_free_path_along_best_axis_1e-16_ohm_m2": 18.0, "resistivity_times_mean_free_path_along_worst_axis_1e-16_ohm_m2": 27.6}, "ground_state": {"method": "r²SCAN", "program": "dft", "energy_above_hull_meV_per_atom": 0, "magnetic_order": "antiferromagnetic", "kind_of_order_is_decided_in_this_method": false}, "notes_on_the_results": {"notes": ["The plasma frequency is 2.64 eV in the ab plane and 3.24 along c, with a root mean square of 2.85. On their own k-mesh, these sums have 0.43 states per eV and atom at the Fermi level.", "The resistivity times λ is 27.6 × 10⁻¹⁶ Ω m² in the ab plane and 18.0 along c, with a harmonic mean of 23.4.", "The remaining notes are on the crystal's structure and ground state.", "The ground state's moments on uranium are the spins alone, without the orbital moments that spin–orbit coupling brings. The real moments on uranium, and their order, may be quite different, and in many such metals they vanish.", "Its orders lie further apart than couplings of spins could put them, mostly by their fillings of the 5f orbitals, so the order is in doubt."]}, "run_times": {"this_property": ["r²SCAN single point with band energies, 10 runs (14 atoms, 320 k-points, spin-polarised): from 52 s (bands at 42 k-points) to 2.3 min (bands at 680 k-points) on 16 vCPUs (AMD EPYC), summing to 15 min.", "BoltzTraP2, band interpolation and Boltzmann transport, 5 runs (14 atoms, 12 bands): from 3 s (42 irreducible k-points) to 21 s (1,360 irreducible k-points) on 4 vCPUs, summing to 41 s.", "Together these used 4.1 vCPU-hours."]}}